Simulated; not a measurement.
{"formula": "MgSe", "space_group": "I4/m", "property": "band gap under pressure", "method": {"name": "r²SCAN+rVV10, from cells of slightly less and more volume with the shape and atoms relaxed, at 0 K", "program": "dft", "known_error": "In our tests of r²SCAN on nine mostly stiff crystals without moments, the gap's dE/d ln V was on average 1.0 eV from the measured one and its dE/dP 7 meV per GPa, though a soft crystal's error per GPa can be many times that."}, "notes": ["The remaining notes are on the crystal's structure and ground state.", "The gap in r²SCAN+rVV10 is typically 20 to 30% too narrow, by our tests."], "caution": "Some of these results are doubtful; see the notes after them.", "values": {"gap_slope_with_pressure_meV_per_GPa": 87.8, "gap_slope_with_log_volume_eV": -3.2, "least_direct_gap_slope_with_log_volume_eV": -3.2, "hydrostatic_bulk_modulus_GPa": 36.4}, "measured": ["Measured on MgSe (Fm-3m): bulk modulus 62.8 GPa (powder, energy-dispersive X-ray diffraction under pressure)."], "structure": {"cell": {"a": 10.734, "c": 4.245}, "sites": [["Mg", "8h", 0.1311, 0.2955, 0], ["Se", "8h", 0.1036, 0.7209, 0]], "relaxed_in": "r²SCAN+rVV10", "starting_structure": "a calculated one from the Alexandria database"}, "ground_state": {"method": "r²SCAN+rVV10", "program": "dft", "energy_above_hull_meV_per_atom": 129, "band_gap_eV": 3.33, "magnetic_order": "none"}, "notes_on_the_results": {"notes": ["With 2% less and more volume (steps of 0.02 in ln V), and the shape and atoms relaxed, the pressure changes by +0.75 and −0.71 GPa, which is a bulk modulus of 36.4 GPa. Each 1% of volume changes a by 0.28% and c by 0.45%.", "The r²SCAN+rVV10 gap changes by +65 meV when squeezed and by −63 meV when stretched, so dE/d ln V is −3.20 eV and dE/dP is 87.8 meV per GPa.", "The gap stays direct, so the least direct gap has nearly the same slope.", "In this method a strain lowers the structure's energy, so it is mechanically unstable, and these results are for it with its symmetry kept.", "The remaining notes are on the crystal's structure and ground state.", "The crystal lies 129 meV per atom above another structure of this formula, a measured one (COD 9008673) in space group Fm-3m."]}, "run_times": {"this_property": ["r²SCAN+rVV10 relaxation in a fixed cell, 5 runs (8 atoms, 160 k-points): from 6 s (4 steps) to 11 s (3 steps) on 16 vCPUs, summing to 40 s.", "r²SCAN+rVV10 single point with band energies, 3 runs (8 atoms, 48 k-points, bands at 38 k-points): 10 to 27 s each on 4 vCPUs (Intel Xeon), summing to 48 s.", "Together these used 14 vCPU-minutes."]}}